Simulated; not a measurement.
{"material": "Pm-3m TmMg(111) on P6/mmm FeSn(0001)", "family": "joints between two conductors", "design": {"substrate": "FeSn", "film": "TmMg", "fit": 1}, "method": "One abrupt interface between two stoichiometric slabs in vacuum, at 0 K, with the film strained to the substrate. Indices are on the axes of each space group's standard setting. Each crystal was relaxed beforehand in r²SCAN+rVV10 in VASP. The learned potential PET-MAD ranked its faces and endings, and with D3 chose the arrangement, and but for magnetic metals and some other magnets set the film's thinning and inner displacements and each slab's far face, which DFT holds as they are. r²SCAN+rVV10 in our DFT code (PAW, 480 eV, dipole correction) relaxed up to 6 Å on each side of the interface, and the same atoms of each slab alone, for up to three pairs of endings. The values are those of the pair with the highest work of separation less the cost of its two cuts, which is the potential's less what the bare slabs gain in DFT.", "check_against_measurements": {"summary": "The works were compared with published values for 30 pairs. The 6 pairs of solid elements, whose values rest on estimated surface energies, were 0.27 J/m² off (root mean square), but the 24 of a metal on a carbide, nitride or boride, mostly measured as liquid drops and then raised by 28% (the median by which the solid metals' calculated surface energies exceed their liquids' measured surface tensions), were 1.3 J/m² too high on average, and their differences hardly beat predicting none (1.15 against 1.26 J/m²). The work functions of 41 faces, nearly all of elements, were 0.31 eV off, and 0.11 eV too low on average. Works between other compounds, and the distance, are unchecked. About a fifth of the library was added after this comparison: most of its magnets, ordered alloys and semimetals, every crystal of over 24 atoms, and those with Pr, Nd or a noble gas.", "properties": {"work of separation": {"bar": "missed, with an error in a change of 1.18 J/m², against a bar of 0.45 and 1.44 for predicting no change", "least_change_taken_as_resolved": "1.45 J/m²"}, "contact potential": {"bar": "missed, with an error in a change of 0.41 eV, against a bar of 0.30 and 0.82 for predicting no change", "least_change_taken_as_resolved": "0.45 eV"}}}, "known_limit": "Where our DFT code holds a lanthanide's 4f shell in the core, it uses pslibrary's PAW files with an added f projector. That projector was set by agreement with VASP, so a repeat in VASP isn't wholly independent.", "warnings": ["r²SCAN often makes a magnetic metal's moments too large, as it may FeSn's.", "The 4f electrons of Tm are held in the core, as for a trivalent atom, by pslibrary's PAW files with an added f projector that was set by agreement with VASP.", "Nothing tests how far the two crystals would react in time, or whether this interface could be grown. Other faces, endings or oxygen contents can give very different values."], "substrate": {"formula": "FeSn", "space_group": "P6/mmm", "lattice_lengths_A": [5.29, 5.29, 4.48], "face": "(0001)", "cells_in_the_ending": 1, "outer_planes_before_relaxing": "Sn, Fe₃Sn at 2.2 Å (the cut goes through a plane of Sn₂, and leaves it partly filled, with Sn)", "on_the_relaxed_bare_face": "each element's outermost atom lies at a depth of 0.0 Å for Sn and 2.2 Å for Fe", "bare_work_function_eV": 4.71}, "film": {"formula": "TmMg", "space_group": "Pm-3m", "lattice_lengths_A": [3.736, 3.736, 3.736], "face": "(111)", "cells_in_the_ending": 1, "outer_planes_before_relaxing": "Tm, Mg at 1.1 Å, Tm at 2.2 Å", "on_the_relaxed_bare_face": "each element's outermost atom lies at a depth of 0.0 Å for Tm and 1.0 Å for Mg", "note": "The lattice lengths are the unstrained crystal's, and the bare levels the strained film's.", "bare_work_function_eV": 2.9}, "fit": "1 cell of TmMg(111) on 1 of FeSn(0001), with [1-10] along [11-20], in 24.2 Å² and 30 atoms; the film is strained by +0.1% and +0.1% in the plane and +0.1% along its normal", "values": {"work_of_separation_J_per_m2": 3.48, "shortest_distance_across_A": 2.94, "contact_potential_eV": -1.81}, "standard_errors": {}, "definitions": {"work_of_separation_J_per_m2": "The energy to part the interface into two relaxed slabs, with the film still strained.", "shortest_distance_across_A": "The shortest distance between an atom of the substrate and one of the film.", "contact_potential_eV": "The film's work function less the substrate's, on the bare faces that join."}, "search": ["the learned potential PET-MAD, with D3's dispersion, relaxed 64 placings of 6 pairs of endings, and has a work of separation of 3.53 J/m² for this one", "FeSn ends, before relaxing and in one cell of its face, in Sn, Fe₃Sn at 2.2 Å (the cut goes through a plane of Sn₂, and leaves it partly filled, with Sn)", "TmMg ends, before relaxing and in one cell of its face, in Tm, Mg at 1.1 Å, Tm at 2.2 Å", "the potential has no spin, and was given Cr in place of Fe and Y in place of Tm", "in the search, magnetic FeSn kept its bulk's structure throughout"], "other_endings": ["in the same DFT with FeSn ending in Fe₃Sn, Sn₂ at 2.2 Å and TmMg ending in Mg, Tm at 1.1 Å, Mg at 2.2 Å, which ranks 0.37 J/m² behind: contact potential −1.21 eV and work of separation 2.90 J/m², with a bare work function of 4.78 eV for FeSn, a bare work function of 3.57 eV for TmMg and Mg–Fe nearest across (its joined cell's furthest atom, of Sn, moved 0.72 Å)", "in the same DFT with TmMg ending in Mg, Tm at 1.1 Å, Mg at 2.2 Å, which ranks 0.65 J/m² behind: contact potential −1.14 eV and work of separation 2.83 J/m², with a bare work function of 3.57 eV for TmMg and Mg–Sn nearest across (its joined cell's furthest atom, of Mg, moved 0.27 Å)"], "bonding": "shortest distance across 2.94 Å (Tm–Sn, the film's atom first); contacts within 1.17 times their covalent radii and 0.7 Å of both atoms' shortest: Tm–Sn 16.5 per nm² at 2.94–3.07 Å, Tm–Fe 12.4 per nm² at 2.96 Å", "magnetism": ["bulk FeSn is ferromagnetic, with 2.5 µB on Fe and 2.4 µB for each formula unit, which came lowest from 10 collinear starts in VASP's r²SCAN before it was relaxed, by 7 meV for each magnetic atom; longer and non-collinear orders weren't tried, and the real crystal's may differ", "in our DFT code's spheres, which differ from VASP's, its magnetic atoms nearest the interface have 2.6 µB on Fe, against 2.6 µB on Fe at the bare face; inside the slab they have 2.6 µB on Fe", "with spins started as in the bulk, the joined cell has 22.3 µB, and its parts 20.9"], "moments_of_the_structures_atoms_bohr_magnetons": [-0.12, 2.69, 2.69, 2.68, -0.1, -0.06, -0.05, 2.57, 2.57, 2.57, -0.11, -0.07, -0.04, 2.59, 2.59, 2.59, -0.1, -0.04, 0.06, 0.09, 0.02, 0.1, 0.02, 0.09, 0.01, 0.06, -0.0, -0.01, 0.03, -0.11], "structure": {"cell_A": [[5.29, 0.0, 0.0], [-2.645, 4.581, 0.0], [0.0, 0.0, 40.32]], "symbols": "Sn Fe Fe Fe Sn Sn Sn Fe Fe Fe Sn Sn Sn Fe Fe Fe Sn Sn Mg Tm Mg Tm Mg Tm Mg Tm Mg Tm Mg Tm", "substrate_atoms": 18, "positions_from_the_learned_potential_A": [[-0.0, 3.05, 7.13], [-1.32, 2.29, 9.37], [2.64, -0.0, 9.37], [1.32, 2.29, 9.37], [0.0, 0.0, 9.37], [-0.0, 3.05, 11.61], [2.64, 1.53, 11.61], [-1.32, 2.29, 13.85], [2.64, -0.0, 13.85], [1.32, 2.29, 13.85], [0.0, 0.0, 13.85], [-0.0, 3.05, 16.09], [2.64, 1.53, 16.09], [-1.32, 2.29, 18.33], [2.64, -0.0, 18.33], [1.32, 2.29, 18.33], [0.0, 0.0, 18.33], [2.64, 1.53, 20.57], [2.63, 1.53, 33.19], [2.63, 4.58, 32.15], [-0.01, 3.05, 31.35], [2.63, 1.53, 30.13], [5.28, 0.0, 28.96], [-0.01, 3.06, 27.91], [2.64, 1.53, 26.83], [5.28, 0.0, 25.72], [-0.01, 3.06, 24.49], [2.64, 1.53, 23.59], [2.64, 4.58, 22.49], [-0.0, 3.06, 20.99]], "relaxed_positions_A": [[0.0, 3.05, 7.13], [-1.32, 2.29, 9.37], [2.64, 0.0, 9.37], [1.32, 2.29, 9.37], [0.0, 0.0, 9.37], [0.0, 3.05, 11.61], [2.64, 1.53, 11.61], [-1.32, 2.29, 13.85], [2.64, 0.0, 13.85], [1.32, 2.29, 13.85], [0.0, 0.0, 13.85], [0.0, 3.05, 16.1], [2.64, 1.53, 16.12], [-1.29, 2.31, 18.35], [2.64, -0.04, 18.35], [1.29, 2.31, 18.35], [-0.0, 0.0, 18.47], [2.64, 1.53, 20.58], [2.62, 1.53, 33.04], [2.62, 4.58, 31.99], [-0.02, 3.06, 31.2], [2.62, 1.53, 29.97], [5.27, 0.01, 28.8], [-0.02, 3.06, 27.75], [2.63, 1.54, 26.67], [5.28, 0.01, 25.63], [-0.01, 3.06, 24.43], [2.64, 1.53, 23.52], [2.64, 4.58, 22.43], [-0.0, 3.06, 20.9]], "largest_force_eV_per_A": 0.052}, "notes_on_the_results": {"warnings": ["Real FeSn is an antiferromagnet, whose ferromagnetic layers alternate in direction."]}, "run_times": ["structure search with the learned potential PET-MAD and D3 (30 atoms): 86 s on 16 vCPUs (AMD EPYC).", "r²SCAN+rVV10 relaxation of a slab in our DFT code, 3 runs (30 atoms): 567 to 1,669 s each on 16 vCPUs (AMD EPYC).", "r²SCAN+rVV10 single point of a slab in our DFT code, 7 runs (12 to 30 atoms): 21 to 506 s each on 16 vCPUs (AMD EPYC).", "r²SCAN+rVV10 relaxation of a slab in our DFT code, 4 runs (12 to 18 atoms): 36 to 180 s each on 16 vCPUs (AMD EPYC, Intel Xeon)."]}